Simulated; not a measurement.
{"formula": "Cs2AgPuCl6", "space_group": "Fm-3m", "property": "magnetic ordering temperature, exchange couplings and magnons", "method": {"name": "r²SCAN+U (U = 1 eV on Pu) fit to collinear orders' energies, with a classical Monte Carlo", "program": "The DFT code and UppASD 6.0.2", "known_error": "Our tests had too few crystals with such spins to give its error."}, "notes": ["These values belong to the calculated collinear order, which may well not be the real one, and another order would have others.", "The couplings are from the energies of collinear orders, with the relaxed crystal held. 8 runs were made, in cells of up to 40 atoms. The k-meshes have 9 to 27 points. The order's distortion, which is averaged out of the structure, is left out of these runs too. It lowers the calculated order, so the model can understate that order's stability and its ordering temperature.", "The Curie–Weiss temperature is much rougher than an ordering temperature, and can have the wrong sign where couplings compete.", "With the same couplings, quantum spins S would have mean-field and Curie–Weiss temperatures (S + 1)/S times as large as these classical ones.", "With a U the couplings and magnons may still be too strong. Classical spins order too low, which can hide that in the temperature.", "The remaining notes are on the crystal's structure and ground state.", "With spin–orbit coupling a gap in r²SCAN+U is usually too narrow, so it needn't be nearer the real one than the gap without.", "r²SCAN+U can choose the wrong magnetic order, or give one to a crystal that really has none."], "caution": "Some of these results are doubtful; see the notes after them.", "structure": {"cell": {"a": 10.87}, "sites": [["Cs", "8c", 0.25, 0.25, 0.25], ["Ag", "4a", 0, 0, 0], ["Pu", "4b", 0.5, 0.5, 0.5], ["Cl", "24e", 0.2505, 0, 0]], "relaxed_in": "r²SCAN+U (U = 1 eV on Pu)", "starting_structure": "a calculated one from the Open Quantum Materials Database"}, "values": {"curie_temperature_K": null}, "ground_state": {"method": "r²SCAN+U", "program": "dft", "energy_above_hull_meV_per_atom": 0, "magnetic_order": "ferromagnetic", "kind_of_order_is_decided_in_this_method": false}, "notes_on_the_results": {"notes": ["The fit is too poor for any of the figures below to be given as a value. Such a misfit comes from couplings of more than two spins, from orbitals that are filled differently in different orders, or from longer couplings than could be fitted.", "They are fitted to E = −Σ J e·e over pairs of unit vectors, so a positive J favours parallel spins. There is 1 coupling, out to 7.7 Å, which takes in those of longer bonds. The fit misses the energies by 0.05 meV per spin, where those energies span 0.25 meV per spin. The spins are Pu 5.0 μB, by the orders' net moments. Spin–orbit coupling is left out, and the functional describes the f moments of Pu badly, so what follows may be far from the truth.", "The chief couplings in meV, each with the first atom's number of such neighbours: Pu–Pu +0.03 (12 at 7.69 Å).", "All of one atom's couplings add up to: Pu +0.32 meV.", "In the model this order is stable against every small turn, so no spiral, canting or other order lies lower.", "In a classical Monte Carlo (UppASD) it orders at 0.99 K, against 1.2 K in mean field. The Curie–Weiss temperature is +1.2 K for these classical spins.", "Magnons, by UppASD's linear spin-wave theory without anisotropy: their band is 0.17 meV wide, and the stiffness D of ħω = Dq² is 1.3 meV Å². That is an exchange stiffness A of 0.01 pJ/m.", "The remaining notes are on the crystal's structure and ground state.", "The ground state's moments on plutonium are the spins alone, without the orbital moments that spin–orbit coupling brings. The real moments on plutonium, and their order, may be quite different, or they may vanish.", "The magnetic order is undecided, since the lowest states are too close to rank with confidence. The spins lie 7.7 Å or more apart and hardly couple, so they would be paramagnetic at all but the lowest temperatures.", "An order of the f orbitals shifts atoms by up to 0.02 Å, which is averaged out in the structure that is given."]}, "run_times": {"this_property": ["r²SCAN+U single point, 4 runs (20 atoms, spin-polarised): from 1.9 min (3×3×3 k-mesh) to 2.3 min (25 k-points) on 4 vCPUs (Intel Xeon), summing to 8.7 min.", "r²SCAN+U single point, 4 runs (40 atoms, spin-polarised): from 71 s (9 k-points) to 2.3 min (18 k-points) on 16 vCPUs (Intel Xeon), summing to 7.5 min.", "UppASD, classical Heisenberg Monte Carlo temperature scan with the model's ground state and spin waves (1 spin and 6 couplings per cell, supercells of some thousands of spins): 13 s on 16 vCPUs (Intel Xeon).", "Together these used 2.6 vCPU-hours."]}}